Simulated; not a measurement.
{"formula": "Ga2S3", "space_group": "P6_122", "property": "electric field gradients and quadrupole couplings", "method": {"name": "r²SCAN", "program": "dft", "known_error": "In our tests on 74 crystals, 83 quadrupole couplings of various elements lay typically 10% from the measured ones, and within 25% four times in five, though small ones can be far off."}, "notes": ["The gradients are for atoms at rest. Vzz is the tensor's principal value of largest size. A coupling is the size of eQVzz/h, for the isotope's tabulated quadrupole moment Q (Stone, IAEA, INDC(NDS)-0833, 2021). A site's number counts its element's sites in the structure's order.", "The remaining notes are on the crystal's structure and ground state.", "The gap in r²SCAN is typically 20 to 30% too narrow, by our tests."], "caution": "The crystal's structure or ground state is in some doubt; see the notes after the results.", "structure": {"cell": {"a": 6.423, "c": 18.436}, "sites": [["Ga", "12c", 0.0068, 0.3142, 0.0269], ["S", "6a", 0.6528, 0, 0], ["S", "12c", 0.0338, 0.3473, 0.1546]], "relaxed_in": "r²SCAN", "starting_structure": "a guess, made by putting other elements into another crystal's structure, and relaxing or resizing it with learned potentials"}, "values": {"sites": {"Ga": {"Vzz_1e21_V_per_m2": -5.75, "asymmetry": 0.66, "Vzz_axis": "towards a neighbouring S", "isotope": "69Ga", "quadrupole_coupling_size_MHz": 23.8, "highest_NQR_line_MHz": 12.7}, "S1": {"Vzz_1e21_V_per_m2": -14.1, "asymmetry": 0.61, "isotope": "33S", "quadrupole_coupling_size_MHz": 23.7, "highest_NQR_line_MHz": 12.6}, "S2": {"Vzz_1e21_V_per_m2": -8.72, "asymmetry": 0.57, "isotope": "33S", "quadrupole_coupling_size_MHz": 14.6, "highest_NQR_line_MHz": 7.71}}}, "ground_state": {"method": "r²SCAN", "program": "dft", "energy_above_hull_meV_per_atom": 29, "magnetic_order": "none"}, "notes_on_the_results": {"notes": ["By Löwdin's projections, Ga's p orbital along the axis of Vzz holds 0.57 electrons, and the two across it 0.53 each on average. These counts move charge from anions to cations, so they compare only between sites with like neighbours, and to about 0.03 electron. In our tests an imbalance of under 0.2 electron followed the gradient poorly.", "The remaining notes are on the crystal's structure and ground state.", "The crystal's relaxation moved far from the starting structure.", "The crystal's relaxation began in space group P6_1 with 30 atoms in the primitive cell, and ended within 0.03 Å of the higher symmetry of space group P6_122.", "The crystal lies 29 meV per atom above another structure of this formula, a measured one (COD 8101056) in space group Cc."]}, "run_times": {"this_property": ["r²SCAN single point with electric field gradients (30 atoms, 72 k-points): 34 s on 4 vCPUs (AMD EPYC).", "r²SCAN single point (30 atoms, 72 k-points): 67 s on 4 vCPUs (AMD EPYC).", "Together these used 6.7 vCPU-minutes."]}}